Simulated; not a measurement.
{"material": "amorphous Si₅₉C₄₁ at 2.348 g/cm³", "nominal_atomic_percent": {"C": 41.0, "Si": 59.0}, "how_its_cells_were_made": "Learned potentials (NEPs) cooled 6 melts of about 100 atoms (starting temperature 3300 to 3800 K) at 29 to 130 K/ps, at the stated density. Of several coolings of each, the amorphous one of lowest energy was annealed by the learned potential PET-MAD. The amorphous ones were 5 from the NEP fitted to PBEsol. VASP, in r²SCAN+rVV10 without spin, then relaxed each glass's atoms at 0 K. Springs hindered gas molecules from forming while it was hot. The density is an input. So fast a quench leaves far more dangling bonds than a real film has, and the composition may really crystallise or unmix.", "remarks": ["Some of these results are doubtful; see the notes after them."], "cells": 5, "density": {"method": "It's an input.", "g_per_cm3": 2.35}, "pressure": {"method": "The static pressure at that density, in r²SCAN+rVV10 by our DFT code.", "known_error": "It was within 1.5 GPa of VASP's in 19 films. It depends on the quench, and isn't a prediction of a deposited film's stress.", "gpa": -6.5}, "thermal_conductivity": {"method": "Calculated by the harmonic theory of Allen and Feldman, in r²SCAN+rVV10 without spin, by our plane-wave PAW DFT code. That relaxed each cell's atoms again at its volume, to 0.003 eV/Å, and found its force constants by perturbation theory, at 500 eV and the k-point (¼, ¼, ¼). They were interpolated to 4×4×4 wavevectors. The long-ranged forces of the Born charges are left out in every cell, where the filled and empty levels at that k-point, which may be a defect's, lie within 0.5 eV, and the levels there are smeared by 0.05 eV. A mode's diffusivity sums its couplings to the others by the heat flux, and we gave that sum's delta function a Gaussian's standard deviation of 1.5 meV, which is four spacings of the lower half of the modes. The modes have Bose–Einstein statistics, and the structure is frozen at every temperature. Anharmonicity, the long free paths of sound waves, any electrons' heat and a film's interfaces are left out.", "known_error": "It failed its check, and can read far too low. For 17 films of silicon nitride, silicon and carbon at room temperature, it gave a median 0.7 of the measured value, and 0.4 to 1.0 for eight in ten. It told them apart no better than one constant does. Hydrogenated silicon came out at a third of the measured value, and a bulk diamond-like carbon at under a tenth. Three carbon films read 0.8 to 1.5 at room temperature, and 0.4 to 0.9 at 100 K.", "numerical_tests": "In tests on ten networks' cells, more k-points moved the value at 300 K by 1% or less, and the Born charges' forces by up to 3%. Twice the atoms raised silicon's by 11%. VASP's force constants, with our own sum, agreed within about 1% in one cell.", "cautions": ["Some of these results are doubtful; see the notes after them."], "at_300_k_w_per_m_k": 0.857, "its_standard_error_over_the_cells": 0.02, "by_cell_at_300_k_w_per_m_k": {"1": 0.855, "2": 0.813, "3": 0.906, "4": 0.817, "5": 0.893}, "thermal_diffusivity_at_300_k_mm2_per_s": 0.481, "by_temperature_w_per_m_k": {"100 K": 0.39, "150 K": 0.586, "200 K": 0.715, "250 K": 0.8, "300 K": 0.857, "400 K": 0.924, "500 K": 0.959, "600 K": 0.98}, "notes_on_the_results": {"cautions": ["In cell 1, some interpolated modes away from Γ are imaginary, and are left out.", "In every cell, halving or doubling the Gaussian changes the value at 100 K by 13 to 22%."]}}, "minimum_thermal_conductivity": {"method": "Cahill and Pohl's formula, for comparison, with the speeds of sound from Voigt's averages of VASP's r²SCAN+rVV10 elastic constants. For those a learned potential proposed how the ions follow a strain.", "known_error": "For 17 films, the value at 300 K was a median 0.75 of the measured one, and 0.55 to 1.5 for eight in ten. It told them apart no better than one constant does.", "longitudinal_and_transverse_speeds_km_per_s": [8.4, 5.36], "at_300_k_w_per_m_k": 1.3, "at_high_temperature_w_per_m_k": 1.7}, "thermodynamics": {"method": "Our harmonic sums over the same r²SCAN+rVV10 modes of our DFT code, at constant volume.", "known_error": "They weren't checked against measurements. They leave out anharmonicity, expansion, the glass transition and the configurational entropy.", "heat_capacity_j_per_g_k": {"100 K": 0.208, "150 K": 0.383, "200 K": 0.536, "250 K": 0.661, "300 K": 0.758, "400 K": 0.891, "500 K": 0.971, "600 K": 1.02}, "vibrational_entropy_at_300_k_j_per_k_and_mole_of_atoms": 13.1, "zero_point_energy_mev_per_atom": 89.3}, "vibrations": {"method": "Our sums over the same harmonic r²SCAN+rVV10 modes and Allen–Feldman diffusivities of our DFT code, with the cells pooled. A participation ratio is 1 where all atoms share a mode's energy equally.", "known_error": "They weren't checked against measurements. In four cells of various glasses, VASP's wavenumbers agreed within about 5 cm⁻¹ (root mean square). So small a cell describes the lowest band poorly, and overstates a localised mode's participation ratio.", "columns": ["per cent of the modes", "their mean diffusivity in mm²/s", "per cent of the conductivity at 300 K", "their mean participation ratio at Γ"], "by_wavenumber_per_cm": {"0 to 100": [1.4, 2.631, 11.5, 0.06], "100 to 200": [9.5, 0.84, 24.2, 0.32], "200 to 300": [16.9, 0.579, 27.6, 0.43], "300 to 400": [16.4, 0.518, 21.6, 0.43], "400 to 500": [12.6, 0.344, 9.5, 0.38], "500 to 600": [10.8, 0.141, 2.9, 0.24], "600 to 700": [10.9, 0.078, 1.3, 0.14], "700 to 800": [10.7, 0.084, 1.1, 0.15], "800 to 900": [6.9, 0.054, 0.4, 0.09], "900 to 1000": [3.1, 0.013, 0.0, 0.03], "1000 to 1100": [0.7, 0.004, 0.0, 0.02], "1100 to 1200": [0.1, 0.0, 0.0, 0.01], "1300 to 1400": [0.1, 0.0, 0.0, 0.02]}}, "notes_on_the_results": {"remarks": ["1 of the 6 melts ended with crystallites or stacked layers, and is left out.", "The cells that count have small voids, as 4% of their volume lies over 2.5 Å from any atom."]}, "run_times": ["r²SCAN+rVV10 relaxation, perturbation theory and Allen–Feldman sums in our DFT code, 5 runs (100 atoms): 328 to 618 s each on 16 vCPUs (AMD EPYC)."]}